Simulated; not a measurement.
{"step": "acac* + H2O2* → Hacac* + OOH*", "abbreviations": {"Hacac": "acetylacetone (enol), C5H8O2", "acac": "acetylacetonate, C5H7O2"}, "face": "Rh(111)", "about": "Part of a network of reactions for the thermal atomic layer deposition of Rh on itself. The slab was cut from the crystal at rev-vdW-DF2's lattice (a = 3.811 Å), and is 6.6 Å thick, with its lowest 50% of atoms held. In rev-vdW-DF2's tests of this slab with Cl, CO and an adatom, a finer k-mesh than the energies' moved an energy of adsorption by up to 0.01 eV (0.6%), a wider cell (where the site was the same) by 0.04 eV (2.1%), and more held layers by 0.06 eV (3.0%), where the percentages are of those energies' mean size. The clean slab has no moment in rev-vdW-DF2, but r²SCAN+rVV10 has a magnetic state that is 3 meV an atom lower, which isn't used.", "method": "Plane-wave PAW DFT in our DFT code. rev-vdW-DF2 made the structures and vibrations, from starts that learned potentials proposed, and r²SCAN+rVV10, optB88-vdW and RPBE are single points on those structures. optB88-vdW is close kin to rev-vdW-DF2, so their agreement shows little, and RPBE has no dispersion, so it binds large fragments too weakly. A star marks what is adsorbed. Each fragment is alone in its cell on a clean face, where a film that grows is crowded and rough. Energies are electronic, with no zero-point energy unless they say so. The slab is Rh64, with its lowest 32 atoms held, in a cell of 1.01 nm² by 25 Å, with a dipole correction. Its k-mesh is 2×2 shifted for structures and 3×3 shifted for energies, which are extrapolated from a Gaussian smearing of 0.2 eV. Each energy had a search for lower electronic states. rev-vdW-DF2's also tested for a magnet, and the other methods have spin only where it found one. Wavenumbers are with the slab held still, so by the reduced mass the stretch of a bond to one of its atoms is too low, by up to about half where that atom is much the lighter. Reactants and products are each at their lowest found, and apart, from runs that aren't among those timed here. Atoms count as bonded within 1.22 times the sum of their covalent radii plus 0.1 Å, and hollows of different stacking aren't told apart.", "search": "The learned potential PET-MAD began 18 scans and 40 guesses with the bonds half made, and refined the lowest, which it also tried at 24 other places. Another learned potential climbed from 32 copies of the lowest tops. DFT tried 3 of the lowest paths, and a lower one may exist. Moves between sites and conformers are taken to be faster than the step. One calculator jumped between all these structures, which is the likely cause of any warning on its trajectory's energy.", "known_errors": ["Against 15 barriers of small molecules on Ru, Rh, Ir and NiAl, derived from measurements (three are those of functionals that match molecular beams, one of them RPBE), the mean absolute error was 0.41 eV (46% of the mean size) in rev-vdW-DF2, 0.50 (55%) in r²SCAN+rVV10, 0.35 (39%) in optB88-vdW and 0.16 (18%) in RPBE. On average rev-vdW-DF2 put the 7 from the gas 0.56 eV (77%) too low, the 5 splittings on the surface 0.29 eV (31%) too low and the 3 recombinations 0.28 eV (22%) too high. In rev-vdW-DF2, 29 differences between them of over 0.2 eV (0.87 on average) were 58% off, and 86% had the right sign. So rev-vdW-DF2 missed our pass mark (0.2 eV and 25%, with differences under 50% off and 85% right in sign). RPBE met it. Trends between faces are barely tested. No measured case had a halogen, a precursor or a large ligand, or was on Mo or a silicide.", "A random 162 steps were searched again on PET-MAD alone, about three times as hard and from another seed. In rev-vdW-DF2 its top was over 0.1 eV lower (about 14% of a typical barrier) in 24, and that much higher in 11. Only 10 of the lower ones were converged saddles that lead to the products, and those were at most 0.5 eV lower.", "As a test of the program alone, VASP made r²SCAN+rVV10 single points on the same structures for 1099 steps of smaller fragments without spin. Its barriers differed from our DFT code's by a mean 0.004 eV (0.6% of their mean size), and by at most 0.03."], "outcome": "On the lowest proposed path DFT couldn't converge this step's saddle, so the barrier is only an estimate, which may be too high or too low. The top is no stationary point: DFT relaxed it with its reacting coordinates held where PET-MAD's path was highest, and with springs on any other bond within the adsorbate that was about to part. ", "reaction_energy_eV": {"rev-vdW-DF2": -0.15, "r²SCAN+rVV10": -0.07, "optB88-vdW": -0.13, "RPBE": -0.04, "range": "0.11 eV, of values near zero (0.08 eV without RPBE)", "signs": "agree"}, "in_rev-vdW-DF2": {"apart": {"acac*": "C to 1 Rh (×3); O to 2 Rh; O to 1 Rh", "H2O2*": "O to 1 Rh", "Hacac*": "C to 1 Rh (×3); O to 1 Rh (×2)", "OOH*": "O to 3 Rh"}, "at_the_top": {"bonds_to_the_slab_Å": {"C5–Rh(s)": [2.17], "O6–Rh(s)": [2.13], "C7–Rh(s)": [2.13], "O14–Rh(s)": [2.1], "O17–Rh(s)": [2.08]}, "own_bonds_Å": {"C1–C5": 1.52, "C5–O6": 1.39, "C5–C7": 1.5, "C7–C9": 1.44, "C9–C10": 1.5, "C9–O14": 1.28, "O15–O17": 1.49}, "bader_charge_e": -0.71, "bader_charges_e": {"C1": 0.0, "C5": 0.45, "O6": -1.02, "C7": -0.1, "C9": 0.75, "C10": 0.0, "O14": -1.07, "O15": -0.56, "O17": -0.58}, "work_function_eV": {"clean": 5.43, "with_it": 4.67}, "d_band_centre_of_the_bonded_atoms_when_clean_eV": -1.77, "largest_move_of_a_slab_atom_Å": 0.13, "wavenumbers_cm-1": "76i 56 73 89 92 132 142 147 167 192 214 235 253 263 292 315 364 408 444 509 530 556 605 702 732 812 879 924 959 977 986 995 1113 1156 1185 1285 1287 1332 1341 1352 1379 1417 1419 1422 1435 1698 2895 2927 2994 2996 3012 3040 3053 3519"}}, "notes": ["In optB88-vdW the top lies below the reactants or the products, so the barrier is only the rise to the higher of those."], "run_times": ["a search for a fragment's poses with the learned potential PET-MAD (78 atoms): 331 s on 16 vCPUs (AMD EPYC).", "a search for a step's saddles with the learned potential PET-MAD (82 atoms): 2,301 s on 16 vCPUs (AMD EPYC).", "rev-vdW-DF2 search for a saddle and its ends in our DFT code, with the learned potential PET-MAD choosing the steps (82 atoms): 1,935 s on 16 vCPUs (AMD EPYC).", "rev-vdW-DF2 relaxation of a slab in our DFT code (64 atoms): 27 s on 16 vCPUs (AMD EPYC).", "rev-vdW-DF2 single point on a slab in our DFT code, with a search for lower electronic states, 3 runs (64 to 82 atoms): 18 to 347 s each on 16 vCPUs (AMD EPYC).", "r²SCAN+rVV10 single point on a slab in our DFT code, with a search for lower electronic states, 2 runs (64 to 82 atoms): 101 to 165 s each on 16 vCPUs (AMD EPYC).", "optB88-vdW single point on a slab in our DFT code, with a search for lower electronic states, 2 runs (64 to 82 atoms): 40 to 74 s each on 16 vCPUs (AMD EPYC).", "RPBE single point on a slab in our DFT code, with a search for lower electronic states, 2 runs (64 to 82 atoms): 29 to 51 s each on 16 vCPUs (AMD EPYC).", "searches for saddles and their ends with a learned potential, and not DFT (82 atoms): 30 s on one shared H100.", "rev-vdW-DF2 force constants of an adsorbate by finite differences in our DFT code, 3 runs (82 atoms): 643 to 711 s each on 16 vCPUs (AMD EPYC)."]}